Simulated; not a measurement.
{"formula": "CuGaS2", "space_group": "I-42d", "property": "point defect", "of": {"defect": "Ga on Cu's site"}, "method": {"name": "r²SCAN supercell at one k-point, searched from several starting structures in PBEsol, corrected for its size, and set against HSE06's band edges", "program": "VASP 6.6.1, with our DFT code for the band edges and the permittivity, and pydefect 0.10.1 for the correction", "known_error": "This sort of defect wasn't checked systematically, but donors' levels deeper than 0.1 eV were 0.4 eV from measured ones on average, and anion vacancies' 0.6 eV; formation energies were 0.5 eV off for Schottky and Frenkel pairs, nearly all in halides, and a like calculation of neutral oxygen vacancies was 0.8 eV off."}, "notes": ["Charges from +2 to 0 were calculated, in a supercell of 48 atoms whose images lie 9.9 Å apart. There, at one mean-value k-point, away from Γ, VASP relaxed ten defect structures with PBEsol, and then, with r²SCAN, the best at each charge that the defect held. A relaxation stops, often at its first step in the second functional, once it is predicted to gain under 4 meV more in the first or 8 meV in the second, and that gain is counted. One that runs out of steps may have up to 50 meV left. The size correction (after Kumagai and Oba) uses a static permittivity of 9.5 to 10.2 by axis.", "Only the nearest neighbours are listed, so longer bonds may be left out.", "The remaining notes are on the crystal's structure and ground state.", "r²SCAN puts Cu's and Ag's filled d levels too high, so such a compound's gap is typically 0.6 to 1.1 eV too narrow, and can close."], "caution": "Some of these results are doubtful; see the notes after them.", "values": {"host_band_gap_eV": 2.15, "stable_charges": null, "transition_levels": [{"charges": "+2/+1", "above_valence_band_eV": null, "below_conduction_band_eV": null}, {"charges": "+1/0", "above_valence_band_eV": null, "below_conduction_band_eV": null}], "formation_energy_with_fermi_level_at_valence_band_top_eV": {"+2": -0.64, "+1": null, "0": 2.27}, "formation_energy_with_fermi_level_in_mid_gap_eV": null, "growth_for_these_energies": {"favours_the_defect": "most", "chemical_potentials_from_elements_at_0_K_eV": {"Ga": -0.3, "Cu": -0.04}, "in_equilibrium_with": ["solid GaS from the Materials Project"]}, "opposite_growth": {"chemical_potentials_from_elements_at_0_K_eV": {"Ga": -1.53, "Cu": 0.0}, "in_equilibrium_with": ["solid Cu₂GaS₃ from Alexandria"], "adds_to_formation_energy_eV": 1.27}, "unpaired_electrons": {"+2": 0, "+1": 1, "0": 0}}, "structure": {"cell": {"a": 5.319, "c": 10.511}, "sites": [["Cu", "4a", 0, 0, 0], ["Ga", "4b", 0, 0, 0.5], ["S", "8d", 0.25, 0.25, 0.125]], "relaxed_in": "r²SCAN", "starting_structure": "a measured one from the Crystallography Open Database"}, "ground_state": {"method": "r²SCAN", "program": "our DFT code", "energy_above_hull_meV_per_atom": 0, "magnetic_order": "none"}, "notes_on_the_results": {"notes": ["Aligned by the mean electrostatic potential, HSE06's valence-band top lies 0.71 eV below r²SCAN's, and its conduction-band bottom 0.18 eV above r²SCAN's, whose gap is 1.25 eV with the supercell's settings. Unless it is said below, a deep level stays put while those edges move, so its depth changes by that edge's shift.", "The charges' crossing (+2/0) lies 1.46 eV above the valence-band top.", "At a charge of +2, it has 4 S at 2.29 Å, where Cu had 4 S at 2.29 Å. At a charge of 0, it has 3 S at 2.43 to 2.55 Å, 1 Cu at 2.73 Å and 2 Ga at 2.79 to 2.82 Å, where Cu had 4 S at 2.29 Å, and lies 1.3 Å off the site. At a charge of +1 the defect has the localised electron. 36% of its orbital is on one Ga, with 42% in all on four S nearby. The Ga's 4 bonds to S, of 2.29 Å, lengthen by 0.18 Å.", "The following capture's numbers are only for information, and aren't settled, since the energy of one of its two charges isn't. At a charge of +1 the defect can capture a hole from the valence-band top, which frees 1.37 eV. The atoms then move, by 2.5 amu^½ Å in mass-weighted distance, and give 0.64 eV to phonons, so the emission peaks at 0.72 eV. Of that relaxation, 0.09 eV is the correction for the cell's size, mostly for the ions' polarisation beyond it. The motion and its forces are only those within the cell. By the forces that set off that motion, the phonons' mean energy is 33 meV, and so the Huang–Rhys factor is 20. That makes the band 0.34 eV wide at half its height in the cold, and 0.46 eV at 300 K. The two states' parabolas cross 0.20 eV up, which is the classical barrier to capture without light. Any error in HSE06's gap passes into these energies.", "No run was made at a negative charge, since the search stops where PBEsol shows no level of the defect's own for more electrons, so such a state isn't ruled out.", "At a charge of +1 the electron is loosely trapped. In our tests such ones came out up to 1.1 eV deeper than in HSE06, so that charge's energy and levels aren't settled. That charge may be the lowest in mid-gap, so the energy there isn't settled.", "These numbers aren't settled, and are only for information. The charges that came out stable are +2, +1 and 0. With the Fermi level at the valence-band top, the formation energy came out at 0.73 eV at a charge of +1. A localised carrier's energy is from an orbital of the distorted cell without it, and moves with its band edge from r²SCAN to HSE06. Counted from the valence-band top, the runs put the level (+2/+1) at 1.37 eV and the level (+1/0) at 1.54 eV. In mid-gap the formation energy came out at 1.50 eV.", "With the Fermi level less than 0.32 eV above the valence-band top its energy is below zero, so it would form until it had pushed the Fermi level back."]}, "run_times": {"this_property": ["Our DFT code, r²SCAN single point (8 atoms, 75 k-points): 6 s on 4 vCPUs (AMD EPYC).", "Our DFT code, HSE06 single point (8 atoms, 5×5×5 k-mesh): 29 s on 16 vCPUs (AMD EPYC).", "Our DFT code, r²SCAN single point with band energies (8 atoms, 147 k-points, bands at 4 k-points): 5 s on 4 vCPUs (AMD EPYC).", "Our DFT code, r²SCAN DFPT Γ-point phonons, permittivity and Born charges with their ground state (8 atoms, 147 k-points, 147-point k-mesh for the density and further k-points of its own for the field's response): 31 s on 16 vCPUs (AMD EPYC).", "pydefect, finite-size charge corrections, 12 runs: 2 to 4 s each on 4 vCPUs, summing to 30 s.", "Its runs, timed or not, include those on the perfect crystal, and any on an element, but not those behind its hull of competing phases."]}}